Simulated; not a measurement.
{"formula": "CsTlFe2Cl6", "space_group": "C2/c", "property": "Bader charges", "method": {"name": "r²SCAN+U+rVV10 (U = 2.5 eV on Fe), with Bader's analysis of the density", "program": "our DFT code", "known_error": "In our tests on over 100 crystals, our DFT code's and VASP's mean charges of an element differed by 0.01 e in the median, and by about 0.3 e at most, in perchlorates, where our DFT code's match a calculation with all the electrons."}, "notes": ["A Bader charge is not an oxidation state: in a salt it's usually smaller, and in an alloy it also counts how the atoms share the space.", "Our own script averages the atoms' charges, and gives any maximum of the density on a bond between two like atoms of a non-metal or metalloid to those atoms.", "The values leave out spin–orbit coupling.", "The remaining notes are on the crystal's structure and ground state.", "In our tests on five chlorides and bromides, the gap in r²SCAN with a U was up to 1.5 eV too narrow.", "r²SCAN+U+rVV10 can choose the wrong magnetic order, or give one to a crystal that really has none."], "caution": "The crystal's structure or ground state is in some doubt; see the notes after the results.", "structure": {"cell": {"a": 14.374, "b": 12.029, "c": 7.215, "beta": 105.58}, "sites": [["Cs", "4e", 0, 0.1933, 0.25], ["Tl", "4e", 0, 0.6422, 0.25], ["Fe", "8f", 0.2263, 0.0857, 0.7574], ["Cl", "8f", 0.111, 0.4408, 0.1554], ["Cl", "8f", 0.1868, 0.2642, 0.6755], ["Cl", "8f", 0.1432, 0.0289, -0.009]], "relaxed_in": "r²SCAN+U+rVV10 (U = 2.5 eV on Fe)", "starting_structure": "a calculated one from the Alexandria database"}, "values": {"mean_charges_e": {"Cs": 0.88, "Tl": 0.73, "Fe": 1.33, "Cl": -0.71}, "mean_basin_volumes_Å3": {"Cs": 38.7, "Tl": 31.5, "Fe": 13.7, "Cl": 33.4}}, "ground_state": {"method": "r²SCAN+U+rVV10", "program": "our DFT code", "energy_above_hull_meV_per_atom": 109, "magnetic_order": "antiferromagnetic"}, "notes_on_the_results": {"notes": ["The remaining notes are on the crystal's structure and ground state.", "The crystal's relaxation moved far from the starting structure."]}, "run_times": {"this_property": ["Our DFT code, r²SCAN+U+rVV10 single point with Bader charges (20 atoms, 75 k-points, spin-polarised): 2.2 min on 16 vCPUs (Intel Xeon)."]}}